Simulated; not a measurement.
{"formula": "CoTaTe3", "space_group": "P2_1/m", "property": "band gap", "method": {"name": "HSE06, without phonons or spin–orbit coupling", "program": "dft", "known_error": "In our tests HSE06 left no gap in two magnets that are measured to have one of about 1 eV or more."}, "notes": ["The calculation keeps the crystal's symmetry, so it could miss a gap that needs orbitals or charges to order, or atoms to pair.", "The remaining notes are on the crystal's structure and ground state.", "r²SCAN+rVV10 can give a metal moments that are too large, or that the real one lacks, and can choose the wrong order."], "caution": "The crystal's structure or ground state is in some doubt; see the notes after the results.", "values": {"band_gap_eV": 0.0}, "structure": {"cell": {"a": 7.5, "b": 3.631, "c": 10.287, "beta": 112.66}, "sites": [["Co", "2e", 0.0198, 0.25, 0.4124], ["Ta", "2e", 0.9709, 0.25, 0.7971], ["Te", "2e", 0.2389, 0.25, 0.6771], ["Te", "2e", 0.3114, 0.25, 0.3419], ["Te", "2e", 0.785, 0.25, -0.0005]], "relaxed_in": "r²SCAN+rVV10", "starting_structure": "a calculated one, made by putting other elements into a structure from the Materials Project or the Crystallography Open Database and relaxing it with the learned potential PET-OMat"}, "ground_state": {"method": "r²SCAN+rVV10", "program": "dft", "energy_above_hull_meV_per_atom": 44, "band_gap_eV": 0.0, "band_gap_with_spin_orbit_eV": 0.0, "magnetic_order": "antiferromagnetic", "kind_of_order_is_decided_in_this_method": false}, "notes_on_the_results": {"notes": ["The bands touch, cross or nearly do, so any gap is under 0.05 eV.", "The band edges aren't followed once the gap has closed, so how far the bands overlap or have crossed is unknown.", "The remaining notes are on the crystal's structure and ground state.", "The magnetic order is undecided, since the lowest states are too close to rank with confidence."]}, "run_times": {"this_property": ["HSE06 single point with band energies, 2 runs (20 atoms, 30 k-points, bands at 12 k-points, spin-polarised): 2.0 to 2.4 min each on 32 vCPUs (AMD EPYC).", "PBEsol+U single point, 7 runs (20 atoms, 6 k-points, spin-polarised): 14 to 27 s each on 4 vCPUs (AMD EPYC), summing to 2.5 min.", "PBEsol+U search for the lowest filling of the orbitals (20 atoms, 6 k-points, spin-polarised, light settings): 2.8 min on 4 vCPUs (AMD EPYC).", "Together these used 2.7 vCPU-hours."]}}